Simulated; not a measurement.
{"formula": "MgI2", "space_group": "P-3m1", "property": "relaxed structure and ground state", "method": {"name": "r²SCAN", "program": "ABINIT 10.8.3", "in_general": "The crystal is relaxed with density functional theory in ABINIT, a plane-wave PAW code, using r²SCAN, a meta-GGA functional, with spin. DFT starts from a learned potential's guess (PET-MAD or PET-OMat) where that lies near the starting structure, and from the starting structure too where the guess goes far. A few collinear magnetic orders are tried wherever a moment survives, and the relaxation keeps the starting symmetry unless such an order lowers it. All this is at 0 K, for perfectly ordered crystals, without zero-point energy, spin–orbit coupling, a Hubbard U or long-range dispersion forces. ABINIT's PAW files are the JTH set, which was made with PBE.", "caveats": ["Spin–orbit coupling, which is left out, may narrow this gap. In our tests on 207 iodides, pooled over methods from PBE and r²SCAN to hybrids and G₀W₀, it took 0.2 eV off the gap in the median, and up to 0.5."]}, "structure": {"cell": {"a": 4.186, "c": 7.17}, "sites": [["Mg", "1a", 0, 0, 0], ["I", "2d", "1/3", "2/3", 0.2325]], "relaxed_in": "r²SCAN", "starting_structure": "a measured one from the Crystallography Open Database", "before_relaxation": {"space_group": "P-3m1", "cell": {"a": 4.154, "c": 6.862}, "sites": [["Mg", "1a", 0, 0, 0], ["I", "2d", "1/3", "2/3", 0.2424]]}}, "values": {"volume_Å3_per_atom": 36.26, "density_g_per_cm3": 4.25, "formation_energy_eV_per_atom": -1.239, "band_gap_eV": 4.22, "least_direct_gap_eV": 4.54, "magnetic_order": "none"}, "measured": ["Measured at 150 K: a = 4.154 Å and c = 6.862 Å (Brogan et al., Acta Crystallographica C, 2003; COD 2013551). The relaxed volume is 6.1% larger. In the measured cell, the relaxed fractional coordinates put every atom within 0.07 Å of its measured place."], "notes_on_the_results": {"notes": ["Relaxed MgI₂: space group P-3m1, 3 atoms in the primitive cell, 36.26 Å³ per atom, 4.25 g/cm³", "Neighbours: Mg has 6 I at 2.94 Å [MgI₆ octahedron]. I has 3 Mg at 2.94 Å.", "The strongest bonds, judged by their lengths, form layers, and the shortest contact between those is I–I at 4.53 Å.", "Formation energy: −1.239 eV per atom, from hcp Mg (space group P6_3/mmc) and solid I₂ (space group Cmce).", "Magnetism: no moments survive from a start with parallel spins.", "Band gap (r²SCAN): 4.22 eV, indirect, from Γ to a point near k = (0, 0.48, 0.32). The least direct gap is 4.54 eV, at Γ. Spin–orbit coupling, which is left out, may narrow this gap. In our tests on 207 iodides, pooled over methods from PBE and r²SCAN to hybrids and G₀W₀, it took 0.2 eV off the gap in the median, and up to 0.5. Here k is in the reciprocal axes of the conventional cell."]}, "run_times": {"this_calculation": ["ABINIT, r²SCAN single point (3 atoms, 75 k-points, spin-polarised, light settings): 55 s on 16 vCPUs (AMD EPYC).", "The learned potential PET-OMat, finite-difference Hessian to precondition DFT's relaxation, 2 runs (3 atoms): 8 to 9 s each on 4 vCPUs (AMD EPYC).", "ABINIT, r²SCAN relaxation, 2 runs (3 atoms, 3 steps): 96 s (75 k-points) and 3.1 min (240 k-points) on 16 vCPUs (AMD EPYC).", "ABINIT, r²SCAN single point with band energies (3 atoms, 144 k-points, bands at 95 k-points): 74 s on 16 vCPUs (AMD EPYC).", "Together these used 1.8 vCPU-hours."]}}